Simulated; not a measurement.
{"formula": "ZnO", "space_group": "P6_3mc", "property": "a dopant's or impurity's charge states, levels and formation energy", "of": {"defect": "B on O's site"}, "series": ["Guests on O's site in ZnO (P6_3mc)", "B on O's site in different crystals"], "results": {"r²SCAN": {"method": {"name": "r²SCAN supercell at one k-point, searched from several starting structures in PBEsol, corrected for its size, and set against HSE06's band edges, with the energies of the states that are stable or nearly so from a larger supercell of 140 atoms", "program": "VASP 6.6.1 for the supercells and the alignment of the band edges, and our DFT code for the host's permittivities, gap in HSE06 and competing phases, with our own scripts for the search, the relaxations and the size correction", "known_error": "As it's run here, against 16 measured levels of s and p elements on a site (12 in Si or Ge), this method was 0.09 eV off on average, or 7% of the gap (34% at worst), where guessing mid-gap is 31% off. That passed our mark. It gave no value for 2 more. The tests of the method as it's run here weren't blind: the calculation, and our rules for which values count, were refined after results on those cases had been seen, though nothing was fitted to them. Formation energies were checked only for 8 interstitial 3d metals in Si, and were 0.43 eV (16%) from measured ones on average, and mostly too low.", "formation_energies": "They are VASP's, all lowered by 0.27 eV, which is our DFT code's difference from it on single points at a charge of +3, each with its own elements. That is because VASP's PAW files here are lighter. At a charge of +5 the shifted energy still lies about 0.22 eV above our DFT code's."}, "values": {"host_band_gap_in_HSE06_eV": 2.54, "stable_charges": [5, 3, 2], "further_charges_may_be_stable": true, "transition_levels": [{"charges": "+5/+3", "above_valence_band_eV": 0.52, "below_conduction_band_eV": 2.02}, {"charges": "+3/+2", "above_valence_band_eV": null, "below_conduction_band_eV": null}], "formation_energy_with_fermi_level_at_valence_band_top_eV": {"+5": -3.7, "+4": -2.76, "+3": -2.66, "+2": null}, "formation_energy_with_fermi_level_in_mid_gap_eV": 1.15, "growth_for_these_energies": {"favours_the_defect": "most", "chemical_potentials_from_elements_at_0_K_eV": {"B": -1.73, "O": -3.28}, "in_equilibrium_with": ["elemental Zn", "solid Zn₄B₆O₁₃ from the Materials Project"]}, "capture_of_a_carrier": {"charge_before": 5, "captures": "electron", "zero_phonon_line_eV": 1.61, "relaxation_energy_eV": 0.61, "mean_phonon_energy_meV": null, "huang_rhys_factor": null, "classical_barrier_to_nonradiative_capture_eV": 0.41, "emission_peak_if_radiative_eV": 1.0, "emission_width_at_300_K_eV": null}}, "bader_charges": {"method": "Bader's partition of r²SCAN's density in our DFT code, on VASP's structures and spins, in units of e. They are usually much smaller than formal charges.", "by_the_cell's_charge": {"+5": {"guest": 2.41, "atom_that_it_replaces": -1.29, "nearest_neighbours": [{"element": "O", "count": 3, "mean_charge": -1.49, "in_the_perfect_crystal": -1.29}]}, "+3": {"guest": 2.39, "atom_that_it_replaces": -1.29, "nearest_neighbours": [{"element": "O", "count": 3, "mean_charge": -1.5, "in_the_perfect_crystal": -1.29}]}}}, "second_code": {"method": "Our DFT code repeated the stable states in r²SCAN as single points on VASP's structures and spins, with its own PAW files and its own energies of the elements. It then searched each for a lower electronic state, with the spin free and the atoms held. The structures, the band edges, any change in a larger supercell and any hydrogen-like estimate are taken from the first calculation, so those aren't checked.", "levels_above_valence_band": {"(+5/+3)": {"VASP_eV": 0.52, "dft_eV": 0.63, "difference_as_percent_of_the_gap": 4.3}}, "formation_energy_from_the_elements_in_mid_gap": {"VASP_eV": 2.98, "dft_eV": 2.71, "difference_as_percent": -9.2}, "search_by_charge": {"+5": "It found no state more than 0.05 eV lower.", "+3": "It found no state more than 0.05 eV lower."}}}, "HSE06": {"method": {"name": "HSE06 supercell at one k-point, with the atoms relaxed from where r²SCAN left them after a search in PBEsol, and corrected for its size, with r²SCAN's changes of energy in a larger supercell of 140 atoms", "program": "Our DFT code, after the semilocal runs in VASP 6.6.1, with our own scripts for the search, the relaxations and the size correction", "known_error": "As it's run here, against 18 measured levels of s and p elements on a site (13 in Si or Ge), this method was 0.08 eV off on average, or 9% of the gap (36% at worst), and mostly too high, where guessing mid-gap is 32% off. That passed our mark. The tests of the method as it's run here weren't blind: the calculation, and our rules for which values count, were refined after results on those cases had been seen, though nothing was fitted to them."}, "values": {"host_band_gap_eV": 2.54, "stable_charges": null, "transition_levels": [{"charges": "+5/+3", "above_valence_band_eV": 0.62, "below_conduction_band_eV": 1.92}, {"charges": "+3/+2", "above_valence_band_eV": null, "below_conduction_band_eV": null}, {"charges": "+2/+1", "above_valence_band_eV": null, "below_conduction_band_eV": null}, {"charges": "+1/0", "above_valence_band_eV": null, "below_conduction_band_eV": null}]}}, "DD-RSH-CAM": {"method": {"name": "DD-RSH-CAM supercell at one k-point, with the atoms relaxed from where r²SCAN left them after a search in PBEsol, and corrected for its size, with r²SCAN's changes of energy in a larger supercell of 140 atoms", "program": "Our DFT code, after the semilocal runs in VASP 6.6.1, with our own scripts for the search, the relaxations and the size correction", "known_error": "As it's run here, against 16 measured levels of s and p elements on a site (13 in Si or Ge), this method was 0.10 eV off on average, or 10% of the gap (42% at worst), and mostly too high, where guessing mid-gap is 31% off. That passed our mark. It gave no value for 2 more. The tests of the method as it's run here weren't blind: the calculation, and our rules for which values count, were refined after results on those cases had been seen, though nothing was fitted to them."}, "values": {"host_band_gap_eV": 3.94, "stable_charges": null, "transition_levels": [{"charges": "+5/+3", "above_valence_band_eV": 1.7, "below_conduction_band_eV": 2.24}, {"charges": "+3/+2", "above_valence_band_eV": null, "below_conduction_band_eV": null}, {"charges": "+2/+1", "above_valence_band_eV": null, "below_conduction_band_eV": null}, {"charges": "+1/0", "above_valence_band_eV": null, "below_conduction_band_eV": null}]}}}, "agreement": "This defect has no settled list of stable charges in HSE06 or DD-RSH-CAM, so the functionals aren't compared on those, or on whether it has donor or acceptor levels. The one level that can be compared is (+5/+3): r²SCAN, HSE06 and DD-RSH-CAM put it 20%, 24% and 43% of the way up their gaps, and differ by 23% of the gap. Levels that aren't settled in r²SCAN, HSE06 and DD-RSH-CAM are left out of this comparison, and may differ more. These results aren't independent: the hybrids start from r²SCAN's structures and spins, or from each other's, and try no other charge, and r²SCAN takes HSE06's band edges.", "formation_energy_from_the_elements_in_mid_gap": {"about": "The guest comes from its element at 0 K, and any atom that it replaces returns to its own, so no compound limits their chemical potentials. The Fermi level is in the middle of HSE06's gap, and each method has its own lowest charge there. The elements have r²SCAN's structures and magnetic orders in each method, but for weak moments and moves worth under 0.05 eV, and any change that r²SCAN found in a larger supercell is added in each. Unless it's noted otherwise, the r²SCAN and rev-vdW-DF2 values are VASP's, shifted by our DFT code's difference from it on single points in r²SCAN. The HSE06 value comes from the same code and supercells as its levels, with no dispersion forces. The rev-vdW-DF2 value comes from single points in VASP on r²SCAN's structures and spins, at each charge within 0.5 eV of the lowest in r²SCAN. HSE06's and rev-vdW-DF2's formation energies haven't been checked against measurements. The shift of VASP's values is 0.27 eV downwards.", "r²SCAN": {"program": "VASP, shifted towards our DFT code", "charge": 3, "energy_eV": 2.71}, "HSE06": {"program": "our DFT code", "charge": 3, "energy_eV": 2.44, "by_charge_with_fermi_level_at_valence_band_top_eV": {"+5": -2.62, "+3": -1.38}}, "rev-vdW-DF2": {"program": "VASP, shifted towards our DFT code", "charge": 3, "energy_eV": 2.42}, "agreement": {"on_the_sign": "they agree", "spread_eV": 0.29, "spread_as_percent_of_the_mean_size": 11}}, "explaining_quantities": {"about": "These are for the first supercell, and the charges that came out stable, except those whose energy is only an estimate. Each functional relaxes from the last one's structure, and stops once it's predicted to gain under 8 meV more (16 in r²SCAN, after its first step), so distances may be a few hundredths of an Å off its own minimum, or still the last one's. One k-point can split bonds that should be equal, by as much as 6% for a soft centre in a narrow gap, and so a splitting of that size doesn't show a real distortion. A guest's move off its site may be false too. Orbitals are Kohn–Sham ones at the supercell's one k-point, which misses the band edges, and count from that functional's own valence-band top with no correction for the cell's charge, so they aren't transition levels. The nearest atoms needn't all be bonded.", "host_band_edges_on_r²SCAN's_structure_with_the_mean_potentials_aligned": {"r²SCAN": {"valence_band_top_eV": 0.0, "conduction_band_bottom_eV": 1.23}, "HSE06": {"valence_band_top_eV": -0.91, "conduction_band_bottom_eV": 1.63}}, "host_static_permittivity_in_r²SCAN_principal_values": [8.8, 8.8, 9.7], "r²SCAN": {"moments_and_shares": "within VASP's atomic spheres", "nearest_atoms_of_the_replaced_atom_Å": {"Zn": [1.97, 1.97, 1.97, 1.98]}, "by_charge": {"+5": {"nearest_atoms_Å": {"O": [1.4, 1.4, 1.4], "Zn": [2.34]}, "guest_off_its_site_Å": 3.08, "largest_move_of_a_host_atom_Å": 0.89, "the_cell's_moment_μB": 0, "highest_filled_orbital": {"eV": -0.06, "percent_on_the_guest": 0}, "lowest_empty_orbital": {"eV": 1.68, "percent_on_the_guest": 0}}, "+3": {"nearest_atoms_Å": {"O": [1.39, 1.4, 1.4], "Zn": [2.27]}, "guest_off_its_site_Å": 3.11, "largest_move_of_a_host_atom_Å": 0.83, "the_cell's_moment_μB": 0, "highest_filled_orbital": {"eV": -0.03, "percent_on_the_guest": 0}, "lowest_empty_orbital": {"eV": 2.19, "percent_on_the_guest": 0}}}}, "HSE06": {"moments_and_shares": "Hirshfeld's and Voronoi's, in our DFT code", "nearest_atoms_of_the_replaced_atom_Å": {"Zn": [1.97, 1.97, 1.97, 1.98]}, "by_charge": {"+5": {"is_settled": false, "nearest_atoms_Å": {"O": [1.39, 1.39, 1.39], "Zn": [2.32]}, "guest_off_its_site_Å": 3.07, "largest_move_of_a_host_atom_Å": 0.86, "the_cell's_moment_μB": 0, "highest_filled_orbital": {"eV": -0.1, "percent_on_the_guest": 0}, "lowest_empty_orbital": {"eV": 2.96, "percent_on_the_guest": 1}}, "+3": {"is_settled": false, "nearest_atoms_Å": {"O": [1.38, 1.39, 1.4], "Zn": [2.25]}, "guest_off_its_site_Å": 3.11, "largest_move_of_a_host_atom_Å": 0.8, "the_cell's_moment_μB": 0, "highest_filled_orbital": {"eV": 0.56, "percent_on_the_guest": 1}, "lowest_empty_orbital": {"eV": 3.49, "percent_on_the_guest": 1}}}}, "DD-RSH-CAM": {"moments_and_shares": "Hirshfeld's and Voronoi's, in our DFT code", "nearest_atoms_of_the_replaced_atom_Å": {"Zn": [1.97, 1.97, 1.97, 1.98]}, "by_charge": {"+5": {"is_settled": false, "nearest_atoms_Å": {"O": [1.37, 1.38, 1.38], "Zn": [2.3]}, "guest_off_its_site_Å": 3.07, "largest_move_of_a_host_atom_Å": 0.84, "the_cell's_moment_μB": 0, "highest_filled_orbital": {"eV": -0.13, "percent_on_the_guest": 0}, "lowest_empty_orbital": {"eV": 4.29, "percent_on_the_guest": 1}}, "+3": {"is_settled": false, "nearest_atoms_Å": {"O": [1.37, 1.37, 1.38], "Zn": [2.24]}, "guest_off_its_site_Å": 3.1, "largest_move_of_a_host_atom_Å": 0.78, "the_cell's_moment_μB": 0, "highest_filled_orbital": {"eV": 1.32, "percent_on_the_guest": 1}, "lowest_empty_orbital": {"eV": 4.9, "percent_on_the_guest": 1}}}}}, "structure": {"host": {"relaxed_in": "r²SCAN", "relaxed_by": "our DFT code", "cell": {"a": 3.235, "c": 5.212}, "sites": [["Zn", "2b", "1/3", "2/3", 0], ["O", "2b", "1/3", "2/3", 0.3796]], "starting_structure": "a measured one from the Crystallography Open Database"}, "defect_in_r²SCAN": {"supercell_vectors_Å": [[9.706, 0.0, 0.0], [4.853, 8.406, 0.0], [0.0, 0.0, 10.423]], "the_16_nearest_atoms_from_the_guest_by_charge_Å": {"+5": [["O", -1.23, 0.2, 0.63], ["O", 1.2, 0.2, 0.68], ["O", 0.01, -0.49, -1.31], ["Zn", 0.01, -1.27, 1.96], ["Zn", -1.76, 0.28, -1.87], ["Zn", 1.77, 0.27, -1.88], ["O", 0.0, -2.67, 0.73], ["Zn", 0.01, -2.63, -1.25], ["Zn", -1.87, 1.87, 1.44], ["Zn", 1.86, 1.87, 1.44], ["O", -1.61, 2.16, -1.98], ["O", 1.65, 2.15, -1.99], ["Zn", 0.02, 3.07, -1.78], ["Zn", 3.24, -0.76, 1.24], ["Zn", -3.24, -0.77, 1.24], ["O", 0.01, -0.74, 3.72]], "+3": [["O", 1.21, 0.21, 0.67], ["O", -1.22, 0.22, 0.64], ["O", 0.0, -0.48, -1.32], ["Zn", 0.04, -1.19, 1.94], ["Zn", -1.78, 0.35, -1.79], ["Zn", 1.79, 0.34, -1.79], ["O", 0.02, -2.65, 0.75], ["Zn", 0.02, -2.61, -1.24], ["Zn", -1.38, 2.26, 1.23], ["Zn", 1.4, 2.26, 1.23], ["Zn", 0.02, 3.09, -1.05], ["O", -1.55, 2.22, -1.93], ["O", 1.58, 2.21, -1.93], ["Zn", -3.24, -0.76, 1.26], ["Zn", 3.31, -0.77, 1.28], ["O", 0.02, -0.7, 3.72]]}}}, "notes": {"on all the methods": ["Charges from +5 to −3 were calculated, in a supercell of 72 atoms whose images lie 9.7 Å apart. There, at one mean-value k-point, away from Γ, VASP relaxed 132 defect structures with PBEsol, and then, with r²SCAN, the best at each charge that the defect held. A relaxation stops, often at its first step in the second functional, once it is predicted to gain under 4 meV more in the first or 8 meV in the second (16 after its first step), and that gain is counted. One that runs out of steps may have up to 50 meV left. The size correction (after Kumagai and Oba) uses a static permittivity of 8.8 to 9.7 by axis. Of the structures in PBEsol, 60 began from random distortions, at charges of +5, +4, +3, +2 and +1, and 20 of these came to no usable end. Where PBEsol left other forms near the best there, the lowest few were relaxed in r²SCAN too. Last, nine in PBEsol began from the best structure of a nearby charge. That stage, with its finds carried to nearby charges, lowered the first supercell's own state by 1.39 eV at +3. Since the first supercell's size can decide between close structures, three more of them, at charges of +5 and +4, were relaxed in r²SCAN in a larger one too. So was one that came of relaxing a winner's structure at a nearby charge in the first supercell, at a charge of +3. For the charge +5 such a structure lies 0.30 eV (12% of HSE06's gap) below the earlier choice there, and 0.14 eV above it in the first supercell. It takes that one's place in both cells. For the charge +4 such a structure lies 0.18 eV (7% of HSE06's gap) below the earlier choice there, and 0.06 eV above it in the first supercell. It takes that one's place in both cells. For the charge +3 such a structure lies 0.18 eV (7% of HSE06's gap) below the earlier choice there, and 0.03 eV below it in the first supercell. It began from a structure that had won at +5, and takes the earlier one's place in both cells. A structure that was replaced didn't go on to the hybrids, in which it could be the lower.", "At a charge of +3 and +5 it has moved so far that it is really an interstitial beside a vacancy.", "Only the nearest neighbours are listed, so longer bonds may be left out.", "Every value leaves out spin–orbit coupling, which in r²SCAN narrows the host's gap by 0.02 eV (2%).", "The host was relaxed with its symmetry kept. On a coarser k-mesh that both codes took, VASP's gap with the supercell's PAW files differs from our DFT code's in HSE06 by −0.058 eV (−2.3%), and in DD-RSH-CAM by −0.083 eV (−2.1%). The conduction-band bottom is set by our DFT code's gap, so depths below it from VASP's cells would change by as much against VASP's own.", "DD-RSH-CAM's share of exact exchange comes from the electronic permittivity in r²SCAN, and wasn't made self-consistent. Fitted to the screening in the random-phase approximation on r²SCAN's bands, its inverse range is 1.40 Å⁻¹.", "The search can still miss a lower structure. In 91 settled defects of a random sample, twelve further random starting structures at each charge that they held lowered the least energy at some Fermi level by over 0.1 eV in 11, in r²SCAN's first supercell. The median of those falls was 0.4 eV (17% of the gap), and the largest 1.9 eV. Counting unstable charges too, 27 of 424 states fell by over 0.1 eV. This record's values include no such further random structures.", "To scale any error here, 0.1 eV is 3.9% of this crystal's gap in HSE06. The tests and other runs of ours that the methods' notes cite mostly used earlier builds of the programs."], "on r²SCAN": ["Aligned by the mean electrostatic potential, HSE06's valence-band top lies 0.92 eV below r²SCAN's, and its conduction-band bottom 0.40 eV above r²SCAN's, whose gap is 1.23 eV with the supercell's settings. Unless it is said below, a deep level stays put while those edges move, so its depth changes by that edge's shift.", "With r²SCAN, VASP also relaxed the states that are stable or nearly so in a larger supercell, of 140 atoms whose images lie 12.4 Å apart, and corrected them likewise. That changed their energies by −0.16 eV at +5, +0.19 eV at +4 and +0.21 eV at +3. The results include those changes, while the structures are the first cell's. Any other charge takes the change of the nearest one that was repeated, or of that one's earlier structure where the larger cell chose another. Counting from the valence-band top, and with the structures that the larger cell chose, the first cell alone gave (+5/+3) at 0.33 eV; (+3/+2) not settled; (+2/+1) not settled; (+1/0) not settled. A still larger cell might move (+5/+3) and the formation energy by up to as much again, either way.", "The level (+5/+3) takes more than one electron at once (negative U), and there the charge +4 lies 0.42 eV higher. The level (+3/+2) isn't settled: at a charge of +2, no state was found that holds its electron, but with a calculated band mass of 0.2 free-electron masses that would be bound too tightly for a hydrogen-like model. It isn't known whether the defect can turn negative.", "At a charge of +3, it has 3 O at 1.40 Å, where O had 4 Zn at 1.97 Å (of which 4 Zn are now 2.92 to 4.91 Å away), and lies 3.1 Å off the site, and one Zn atom has moved 0.8 Å away from the defect's site. At a charge of +5, it has 3 O at 1.40 Å, where O had 4 Zn at 1.97 Å (of which 4 Zn are now 3.01 to 5.42 Å away), and lies 3.1 Å off the site, and one Zn atom has moved 0.9 Å away from the defect's site.", "At a charge of +1 it or the atoms near it can rearrange, but the best such structure that was found misses being stable by 0.51 eV where it comes nearest: it has 2 O at 1.40 Å and 1 Zn at 2.02 Å, where O had 4 Zn at 1.97 Å (of which 3 Zn are now 2.64 to 4.06 Å away), and lies 2.4 Å off the site, and 2 O atoms have moved 0.6 to 0.8 Å off their sites.", "At a charge of +5 the defect can capture an electron from the conduction-band bottom, which frees 1.61 eV. The atoms then move, by 5.8 amu^½ Å in mass-weighted distance, and give 0.61 eV to phonons, so the emission peaks at 1.00 eV. That relaxation includes its change of −0.10 eV from the first supercell to the larger one in r²SCAN, since that cell changed the two charges' energies unequally. Of the first supercell's 0.71 eV, 0.22 eV is the correction for the cell's size, mostly for the ions' polarisation beyond it. The motion and its forces are only those within the cell. The two states' parabolas cross 0.41 eV up, which is the classical barrier to capture without light. Any error in HSE06's gap passes into these energies. This capture is at the level (+5/+4), 0.94 eV above the valence-band top and 1.61 eV below the conduction-band bottom. That isn't among the levels above, since the state at a charge of +4 misses being stable by 0.42 eV where it comes nearest. In that state, with one unpaired electron, it has 3 O at 1.40 Å, where O had 4 Zn at 1.97 Å (of which 4 Zn are now 2.93 to 5.16 Å away), and lies 3.1 Å off the site, and one Zn atom has moved 0.8 Å away from the defect's site. With the atoms held, the captured electron's level lies near its band as the supercell's own run has that, which needn't be at the edge from which these energies count. So it may be mixed with that band's states, which would weaken the forces, and the phonons' energy, the Huang–Rhys factor and any emission's width aren't settled. In our tests of an earlier version of this method in GaN, emission peaks were 0.15 to 0.9 eV too low, or 4 to 26% of its gap.", "At a charge of +5 the correction for the cell's size is 4.4 eV. It takes the charge as a point, and hasn't been tested here at so high a charge, so what rests on that state is less sure than usual.", "These further numbers aren't settled. By r²SCAN's own states, at +5, +4, +3, +2, +1, 0, −1, −2 and −3, the metastable (+2/+1) lies 0.69 eV below the conduction-band bottom, (+3/+2) lies 0.83 eV inside the conduction band and (+1/0) lies 1.18 eV inside the conduction band.", "Whether a charge more negative than +2 is stable isn't known, since that turns on an energy that this method can't give.", "These numbers aren't settled, and are only for information. With the Fermi level at the valence-band top, the formation energy came out at −0.37 eV or less at a charge of +2, 2.05 eV or less at +1, 4.56 eV or less at 0, 9.07 eV at −1, 12.46 eV at −2 and 16.59 eV at −3. A bound isn't a run's energy, but that of the next charge with a weakly bound carrier added.", "O₂ is taken as no richer than at 1000 K and 1 bar, and all else is at 0 K. With the Fermi level less than 0.89 eV above the valence-band top its energy is below zero, so it would form until it had pushed the Fermi level back.", "The size correction reaches 4.4 eV in the first supercell, so the energy at a charge of +5, +4 and +3 is less sure. The level (+5/+3) lies inside r²SCAN's own valence band, and would leave the gap if it moved with that edge to HSE06's. HSE06 often makes so wide a gap too narrow, by a few tenths of an eV or, in the widest, by over 2 eV, so levels may lie further from one edge or both than is given, and one just inside the true gap may be missed. The edges' error also passes into the formation energies of charged states, and of those with a shallow or localised carrier.", "The chemical potentials rest on energies at 0 K in r²SCAN, by our DFT code, of the elements, the host and any competing phases, each relaxed within its symmetry and searched for lower magnetic states in small cells. Those phases were picked from lists of known and predicted crystals by earlier calculations and learned potentials' estimates, so one may have been missed. Unmeasured cells that seem to be only the host with a little of the guest weren't counted.", "Between the charges +5 and +3 this B's Bader charge changes by only 0.02 e, so the carriers that make that difference probably lie mostly on the host's atoms."], "on HSE06": ["Our DFT code then relaxed the perfect cell and nine of the defect's structures in HSE06, on the same lattice. The perfect cell's atoms moved by up to 0.01 Å, which gained 0.00 eV, and the defect's structures were given the same moves beforehand. The valence-band top and the gap of 2.54 eV are HSE06's by our DFT code for the crystal's own cell, whose atoms were relaxed likewise, but on a k-mesh and with its symmetry kept. That hardly changed the gap.", "At each structure's end our DFT code searched for a lower electronic state, with the net spin free. The atoms were held in that search, so it can miss a state that is lower only once they have moved. For the states that count it found none more than 0.03 eV lower.", "With r²SCAN, VASP also relaxed the states that are stable or nearly so in a larger supercell, of 140 atoms whose images lie 12.4 Å apart, and corrected them likewise. That changed their energies by −0.16 eV at +5, +0.19 eV at +4 and +0.21 eV at +3. HSE06 wasn't run in that cell, and its energies at those charges are given the same changes. A still larger cell might move a level by up to as much again, either way. Any other charge takes the change of the nearest one that was repeated, or of that one's earlier structure where the larger cell chose another.", "As the Fermi level rises through the gap, the defect's charge seems to go from +5 to +3, then +2, then +1, then 0. (+5/+3) lies 0.62 eV above the valence-band top and 1.92 eV below the conduction-band bottom. It takes more than one electron at once (negative U), and there the charge +4 lies 0.41 eV higher. (+3/+2) isn't settled: at a charge of +2, no state was found that holds its electron, but with a calculated band mass of 0.2 free-electron masses that would be bound too tightly for a hydrogen-like model. (+2/+1) isn't settled: at a charge of +2, no state was found that holds its electron, but with a calculated band mass of 0.2 free-electron masses that would be bound too tightly for a hydrogen-like model. (+1/0) isn't settled: at a charge of +1, a further electron may well be held like the one before it, but this method can't show by how much. It isn't known whether the defect can turn negative.", "Counting from the valence-band top, the study from r²SCAN's energies, in the same gap, has (+5/+3) at 0.52 eV; (+3/+2) not settled; (+2/+1) not settled; (+1/0) not settled. Not all of that study's levels are settled.", "At a charge of +3, it has 3 O at 1.39 Å, where O had 4 Zn at 1.97 Å (of which 4 Zn are now 2.92 to 4.94 Å away), and lies 3.1 Å off the site, and one Zn atom has moved 0.8 Å away from the defect's site. At a charge of +5, it has 3 O at 1.39 Å, where O had 4 Zn at 1.97 Å (of which 4 Zn are now 3.01 to 5.41 Å away), and lies 3.1 Å off the site, and one Zn atom has moved 0.9 Å away from the defect's site.", "The defect's own relaxation in HSE06 gained 0.04 eV at +5, 0.04 eV at +4, 0.06 eV at +3, 0.04 eV at +2, 0.04 eV at +1, 0.03 eV at 0, 0.02 eV at −1, 0.05 eV at −2 and 0.17 eV at −3.", "The following capture's numbers are only for information, and aren't settled, since one of its two states isn't counted as stable. At a charge of +5 the defect can capture an electron from the conduction-band bottom, which frees 1.51 eV. The atoms then move, by 5.4 amu^½ Å in mass-weighted distance, and give 0.67 eV to phonons, so the emission peaks at 0.84 eV. That relaxation includes its change of −0.10 eV from the first supercell to the larger one in r²SCAN, since that cell changed the two charges' energies unequally. Of the first supercell's 0.77 eV, 0.20 eV is the correction for the cell's size, mostly for the ions' polarisation beyond it. The motion and its forces are only those within the cell. By the forces that set off that motion, the phonons' mean energy is 21 meV, and so the Huang–Rhys factor is 32. That makes the band 0.28 eV wide at half its height in the cold, and 0.45 eV at 300 K. The two states' parabolas cross 0.27 eV up, which is the classical barrier to capture without light. Any error in HSE06's gap passes into these energies. This capture is at the level (+5/+4), 1.03 eV above the valence-band top and 1.51 eV below the conduction-band bottom. That isn't among the levels above, since the state at a charge of +4 misses being stable by 0.41 eV where it comes nearest. In that state, with one unpaired electron and 58% of the atoms' spin on four Zn, it has 3 O at 1.39 Å, where O had 4 Zn at 1.97 Å (of which 4 Zn are now 2.94 to 5.17 Å away), and lies 3.1 Å off the site, and one Zn atom has moved 0.8 Å away from the defect's site.", "At a charge of +5 the correction for the cell's size is 4.6 eV. It takes the charge as a point, and hasn't been tested here at so high a charge, so what rests on that state is less sure than usual.", "These further numbers aren't settled. By HSE06's own states, at +5, +4, +3, +2, +1, 0, −1, −2 and −3, the metastable (+2/+1) lies 0.53 eV below the conduction-band bottom, (+3/+2) lies 1.05 eV inside the conduction band and (+1/0) lies 1.51 eV inside the conduction band.", "HSE06 often makes so wide a gap too narrow, by a few tenths of an eV or, in the widest, by over 2 eV, so levels may lie further from one edge or both than is given, and one just inside the true gap may be missed."], "on DD-RSH-CAM": ["Our DFT code then relaxed the perfect cell and ten of the defect's structures in DD-RSH-CAM, on the same lattice. The perfect cell's atoms moved by up to 0.01 Å, which gained 0.01 eV, and the defect's structures were given the same moves beforehand. The valence-band top and the gap of 3.94 eV are DD-RSH-CAM's by our DFT code for the crystal's own cell, whose atoms were relaxed likewise, but on a k-mesh and with its symmetry kept. That hardly changed the gap. DD-RSH-CAM's share of exact exchange falls from 100% at short range to 23% at long range, which is the inverse of the crystal's electronic permittivity, and is half way between at 0.3 Å.", "At each structure's end our DFT code searched for a lower electronic state, with the net spin free. The atoms were held in that search, so it can miss a state that is lower only once they have moved. For the states that count it found none more than 0.03 eV lower.", "With r²SCAN, VASP also relaxed the states that are stable or nearly so in a larger supercell, of 140 atoms whose images lie 12.4 Å apart, and corrected them likewise. That changed their energies by −0.16 eV at +5, +0.19 eV at +4 and +0.21 eV at +3. DD-RSH-CAM wasn't run in that cell, and its energies at those charges are given the same changes. A still larger cell might move a level by up to as much again, either way. Any other charge takes the change of the nearest one that was repeated, or of that one's earlier structure where the larger cell chose another.", "As the Fermi level rises through the gap, the defect's charge seems to go from +5 to +3, then +2, then +1, then 0. (+5/+3) lies 1.70 eV above the valence-band top and 2.24 eV below the conduction-band bottom. It takes more than one electron at once (negative U), and there the charge +4 lies 0.30 eV higher. (+3/+2) isn't settled: at a charge of +2, no state was found that holds its electron, but with a calculated band mass of 0.2 free-electron masses that would be bound too tightly for a hydrogen-like model. (+2/+1) isn't settled: at a charge of +2, no state was found that holds its electron, but with a calculated band mass of 0.2 free-electron masses that would be bound too tightly for a hydrogen-like model. (+1/0) isn't settled: at a charge of +1, a further electron may well be held like the one before it, but this method can't show by how much. It isn't known whether the defect can turn negative.", "Counting from the valence-band top, the study from r²SCAN's energies, in HSE06's gap of 2.5 eV, has (+5/+3) at 0.52 eV; (+3/+2) not settled; (+2/+1) not settled; (+1/0) not settled. That puts (+5/+3) 2.02 eV below HSE06's conduction-band bottom. Not all of that study's levels are settled.", "At a charge of +3, it has 3 O at 1.38 Å, where O had 4 Zn at 1.97 Å (of which 4 Zn are now 2.93 to 4.98 Å away), and lies 3.1 Å off the site, and one Zn atom has moved 0.8 Å away from the defect's site. At a charge of +5, it has 3 O at 1.38 Å, where O had 4 Zn at 1.97 Å (of which 4 Zn are now 3.01 to 5.40 Å away), and lies 3.1 Å off the site, and one Zn atom has moved 0.8 Å away from the defect's site.", "At a charge of +1 it can rearrange, but the best such structure that was found misses being stable by 0.48 eV where it comes nearest: it has 2 O at 1.38 Å and 1 Zn at 2.08 Å, where O had 4 Zn at 1.97 Å (of which 3 Zn are now 2.67 to 4.19 Å away), and lies 2.4 Å off the site, and 2 O atoms have moved 0.6 to 0.8 Å off their sites.", "The defect's own relaxation in DD-RSH-CAM gained 0.11 eV at +5, 0.15 eV at +4, 0.23 eV at +3, 0.19 eV at +2, 0.18 eV at +1, 0.12 eV at 0, 0.08 eV at −1, 0.09 eV at −2 and 0.17 eV at −3.", "The following capture's numbers are only for information, and aren't settled, since one of its two states isn't counted as stable. At a charge of +4 the defect can capture a hole from the valence-band top, which frees 2.00 eV. The atoms then move, by 4.9 amu^½ Å in mass-weighted distance, and give 1.59 eV to phonons, so the emission peaks at 0.40 eV. That relaxation includes its change of +0.29 eV from the first supercell to the larger one in r²SCAN, since that cell changed the two charges' energies unequally. Of the first supercell's 1.30 eV, 0.43 eV is the correction for the cell's size, mostly for the ions' polarisation beyond it. The motion and its forces are only those within the cell. By the forces that set off that motion, the phonons' mean energy is 38 meV, and so the Huang–Rhys factor is 43. That makes the band 0.58 eV wide at half its height in the cold, and 0.73 eV at 300 K. The two states' parabolas cross 0.03 eV up, which is the classical barrier to capture without light. Any error in DD-RSH-CAM's gap passes into these energies. This capture is at the level (+5/+4), 2.00 eV above the valence-band top and 1.94 eV below the conduction-band bottom. That isn't among the levels above, since the state at a charge of +4 misses being stable by 0.30 eV where it comes nearest. In that state, with one unpaired electron and 59% of the atoms' spin on four Zn, it has 3 O at 1.38 Å, where O had 4 Zn at 1.97 Å (of which 4 Zn are now 2.95 to 5.21 Å away), and lies 3.1 Å off the site, and one Zn atom has moved 0.8 Å away from the defect's site.", "At a charge of +5 the correction for the cell's size is 4.8 eV. It takes the charge as a point, and hasn't been tested here at so high a charge, so what rests on that state is less sure than usual.", "These further numbers aren't settled. By DD-RSH-CAM's own states, at +5, +4, +3, +2, +1, 0, −1, −2 and −3, the metastable (+2/+1) lies 0.73 eV below the conduction-band bottom, (+3/+2) lies 0.83 eV inside the conduction band and (+1/0) lies 1.21 eV inside the conduction band.", "In our tests on oxides of Zn, Cd or main-group metals, DD-RSH-CAM's gap was usually wider than the measured one, in nine of them by 0.7 eV on average. So this gap may be too wide, and levels may lie nearer one edge or both than is given."]}, "run_times": ["HSE06 single point, with a search for lower states, in our DFT code, 2 runs (72 atoms): 211 to 519 s each on 8 vCPUs (AMD EPYC, Intel Xeon).", "HSE06 relaxation, with a search for lower states, in our DFT code, 5 runs (72 atoms): 136 to 726 s each on 8 vCPUs (AMD EPYC).", "HSE06 band edges of the host in our DFT code (4 atoms): 7 s on 16 vCPUs (AMD EPYC).", "HSE06 relaxation of the host's own cell in our DFT code (4 atoms): 24 s on 8 vCPUs (Intel Xeon).", "HSE06 band edges of the host in our DFT code (4 atoms): 31 s on 8 vCPUs (Intel Xeon).", "HSE06 relaxation, with a search for lower states, in our DFT code, 5 runs (72 atoms): 16 to 30 s each on one H200.", "HSE06 relaxation, with a search for lower states, in our DFT code (72 atoms): 24 s on one H100.", "DD-RSH-CAM single point, with a search for lower states, in our DFT code, 2 runs (72 atoms): 161 to 329 s each on 8 vCPUs (AMD EPYC).", "DD-RSH-CAM relaxation, with a search for lower states, in our DFT code, 5 runs (72 atoms): 205 to 1,149 s each on 8 vCPUs (AMD EPYC, Intel Xeon).", "DD-RSH-CAM band edges of the host in our DFT code (4 atoms): 9 s on 16 vCPUs (AMD EPYC).", "DD-RSH-CAM relaxation of the host's own cell in our DFT code (4 atoms): 46 s on 8 vCPUs (Intel Xeon).", "DD-RSH-CAM band edges of the host in our DFT code (4 atoms): 44 s on 8 vCPUs (Intel Xeon).", "DD-RSH-CAM relaxation, with a search for lower states, in our DFT code, 6 runs (72 atoms): 27 to 77 s each on one H200.", "DD-RSH-CAM relaxation, with a search for lower states, in our DFT code (72 atoms): 33 s on one H100.", "HSE06 single point of a reference in our DFT code, 2 runs (2 to 12 atoms): 10 to 20 s each on 8 vCPUs (AMD EPYC).", "r²SCAN single point, with a search for lower states, in our DFT code, 3 runs (72 atoms): 29 to 74 s each on 8 vCPUs (AMD EPYC, Intel Xeon).", "r²SCAN single point of a reference in our DFT code, 2 runs (2 to 12 atoms): 4 to 9 s each on 8 vCPUs (AMD EPYC)."]}